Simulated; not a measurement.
{"formula": "Ba4ZrSe6", "space_group": "R-3c", "property": "large polarons", "method": {"name": "r²SCAN+rVV10, by Fröhlich's model and Feynman's solution of it, from the band masses, the Born charges and the vibrations at Γ, with the response to a field in r²SCAN", "program": "dft", "known_error": "In our tests on six simple semiconductors and halides, the electrons' coupling lay within 20% of the value that follows from measurements in five (listed by Devreese, arXiv:cond-mat/0004497) and was half of it in CuCl (whose measured phonon we took from memory), and holes, edges of d or f bands and compounds of Pb, Bi or Po weren't tested."}, "notes": ["Spin–orbit coupling is left out. Where an edge is made of the levels of Se, other than s levels, it can change that carrier's mass severalfold, and the other values change with the mass.", "Masses are in electron masses, at the polar phonons' energy from each band edge, and α is the Fröhlich coupling. The model leaves out short-range forces, which can trap a carrier whatever its α.", "Here k is in the reciprocal vectors of the cell that is given.", "The remaining notes are on the crystal's structure and ground state.", "The gap in r²SCAN+rVV10 is typically 20 to 30% too narrow, by our tests."], "structure": {"cell": {"a": 12.453, "c": 15.517}, "sites": [["Ba", "6a", 0, 0, 0.25], ["Ba", "18e", 0.3748, 0, 0.25], ["Zr", "6b", 0, 0, 0], ["Se", "36f", 0.0282, 0.1907, 0.3985]], "relaxed_in": "r²SCAN+rVV10", "starting_structure": "a guess, made by putting other elements into another crystal's structure, and relaxing or resizing it with learned potentials"}, "values": {"electron_frohlich_coupling": null, "electron_polaron_binding_meV": null, "electron_polaron_mass_m_e": null, "hole_frohlich_coupling": 2.92, "hole_polaron_binding_meV": 74, "hole_polaron_mass_m_e": 3.8, "mean_longitudinal_polar_phonon_meV": 24}, "ground_state": {"method": "r²SCAN+rVV10", "program": "dft", "energy_above_hull_meV_per_atom": 0, "magnetic_order": "none"}, "notes_on_the_results": {"notes": ["ε∞ is 6.19 and ε₀ is 17.0, and 1/ε∞ − 1/ε₀, as a mean over directions, is 0.103. The longitudinal polar modes that screen most lie between 16 and 28 meV.", "Electrons, at the zone-boundary point k = (0, 0.5, 1): the conductivity mass is 1.4, and α uses ⟨√m⟩² = 2.3. Summed over the polar modes, α is 3.73, and with a mean phonon of 24 meV the length √(ħ/2mω) is 8.3 Å. The polaron is bound by 94.8 meV, and its mass is 6.3. With the band's anisotropy, the coupling adds to the polaron's mass, to first order, as α = 6.25 would in a round band. By direction and band, the masses run from about 0.56 to 26 or more, so one mass stands for them only roughly. The polaron's mass is unsure, since at so strong a coupling it rises steeply with any error in α, and the carrier may trap itself. None of these numbers for the electrons counts as a value, since in some directions their band turns back short of the energy at which its mass is fitted, so that the fitted masses jump from one direction to the next.", "Holes, at Γ: the conductivity mass is 1.9, and α uses ⟨√m⟩² = 1.4, over 2 bands. Summed over the polar modes, α is 2.92, and with a mean phonon of 24 meV the length √(ħ/2mω) is 10.5 Å. The polaron is bound by 74.0 meV, and its mass is 3.8. With the band's anisotropy, the coupling adds to the polaron's mass, to first order, as α = 3.25 would in a round band. The bands' mixing, which is left out, would make the polaron heavier. By direction and band, the masses run from about 0.29 to 4.9 or more, so one mass stands for them only roughly. The band is no ellipsoid, and by a rough estimate its warping could change the polaron's mass by a tenth to a fifth.", "Each band within 0.12 eV of an edge is calculated out to 0.4 Å⁻¹ from it, and interpolated smoothly between the calculated directions. The conductivity mass is from the carriers' mean squared speed in those bands, by Boltzmann's weights. Their kT is set to two fifths of the phonons' energy, so that a parabolic band's current would be carried at that energy.", "For the coupling and the range of masses, a band is taken as a parabola in each direction, which understates α and the polaron's mass where it flattens further out. Where it doesn't reach the phonons' energy, the parabola is fitted where it comes nearest to that, and is rough. In the coupling, a split-off band counts by its Boltzmann factor at 300 K, or is left out if it's over 0.04 eV away and flat in some direction. A polaron's mass is the conductivity mass times the factor that Feynman's whole solution gives for the ellipsoid that best fits its band."]}, "run_times": {"this_property": ["r²SCAN+rVV10 finite-difference Γ-point phonons with their ground state (22 atoms, 3×3×3 k-mesh): 96 s on 16 vCPUs (AMD EPYC).", "r²SCAN DFPT permittivity and Born charges with their ground state (22 atoms, 3×3×3 k-mesh, further k-points of its own for the field's response): 30 s on 16 vCPUs (AMD EPYC).", "r²SCAN+rVV10 single point with band energies, 2 runs (22 atoms, 3×3×3 k-mesh): 26 s (bands at 56 k-points) and 39 s (bands at 105 k-points) on 16 vCPUs (AMD EPYC).", "Together these used 51 vCPU-minutes."]}}